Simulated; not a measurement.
{"formula": "Sc2GaSi", "space_group": "Amm2", "property": "optical response and colour of a metal", "method": {"name": "r²SCAN", "program": "dft", "known_error": "In our tests on 21 metals, its reflectance near 633 nm missed the measured one by 4 percentage points in the median, but by 19 to 28 in copper, TiN and AuAl₂, and in an earlier test by 38 in VN."}, "notes": ["The spectrum is that of independent particles, without local fields or spin–orbit coupling. The free electrons' damping isn't calculated, but taken as 0.1 eV. The transitions between bands are smeared by 0.1 eV, and their lifetimes, which would smooth peaks and dips, are left out.", "A reflectance is a flat surface's at normal incidence, and the colour is that of its mirror reflection in daylight. They and ε are means over polarisations. The film is free-standing and has that mean ε, and the sunlight is AM1.5G. The sphere is far smaller than the wavelength, and a value for a range is a mean over photon energy. The dip is the lowest clear local minimum from 390 to 750 nm, and its place is only rough.", "The lowest plasmon is taken as the first energy at which ε₁ rises through zero with an ε₂ under 2, or under 5 if that zero is sharp. The strongest peak of energy loss can lie far higher. Over 8 eV ε₁ often grazes zero, so the plasmon can be many eV wide, and another zero could have counted. Its energy hasn't been tested against measurement."], "values": {"unscreened_plasma_energy_of_free_electrons_eV": 3.61, "least_unscreened_plasma_energy_over_polarisations_eV": 2.17, "polarisation_of_plasmon_and_onset": "along a", "lowest_plasmon_eV": 15.11, "interband_onset_eV": null, "reflectance_percent": {"450 nm": 43, "550 nm": 47, "633 nm": 42, "650 nm": 42}, "permittivity_at_633_nm": {"ε1": 6.8, "ε2": 13}, "dip_in_reflectance": {"wavelength_nm": 630, "reflectance_percent": 42}, "interband_ε2": {"0.5 eV": 30, "0.75 eV": 32, "1 eV": 19, "1.25 eV": 11, "1.5 eV": 15, "2 eV": 13, "3 eV": 12, "5 eV": 11}, "colour_CIELAB": {"L*": 73, "a*": -5, "b*": 2, "C*": 5}, "sunlight_absorbed_by_an_opaque_piece_percent": 51, "daylight_through_a_10_nm_film_percent": 28, "width_of_hyperbolic_range_eV": 0.0, "absorption_of_a_small_sphere_in_water_um2_per_um3": {"400 to 700 nm": 15, "700 to 1350 nm": 7.9}, "mean_interband_ε2_from_800_to_2500_nm": 21}, "structure": {"cell": {"a": 3.765, "b": 4.029, "c": 10.028}, "sites": [["Sc", "2a", 0, 0, 0], ["Sc", "2b", 0.5, 0, 0.2772], ["Ga", "2a", 0, 0, 0.7191], ["Si", "2b", 0.5, 0, 0.5579]], "relaxed_in": "r²SCAN", "starting_structure": "a guess, made by putting other elements into a known structure and scaling its cell"}, "ground_state": {"method": "r²SCAN", "program": "dft", "energy_above_hull_meV_per_atom": 0, "magnetic_order": "none"}, "notes_on_the_results": {"notes": ["The free electrons' plasma energy is 3.61 eV (5.0 along a, 2.2 along b and 3.1 along c). The plasmon is given for light polarised along a, where the crystal conducts best. That polarisation's ε₁ first rises through zero at 1.14 eV, but with an ε₂ of 11 that is too damped to count as a plasmon. The lowest zero that is sharp, or has little loss, is the plasmon at 15.11 eV.", "Up to 8 eV, the mean ε₂ of the transitions between bands has local peaks of 39 at 0.6 eV, 17 at 2.3 eV and 12 at 4.8 eV. For light polarised along a, the ε₂ of the transitions between bands is already over 1 at 0.3 eV, the lowest energy that is looked at, so no onset is given. A clear window, in which it stays under 1 just above the plasmon, is looked for only where the plasmon lies under 5 eV.", "At 633 nm, depending on the polarisation, it reflects 45% along a, 38% along b and 41% along c, a contrast of 7 points.", "Between 0.5 and 5 eV, a small sphere of it in water absorbs with its most prominent peak at 3.76 eV, where its cross-section for each volume is 37 μm² per μm³ and ε is 0.76 + 7.6i for the polarisation that absorbs most. The sphere's plasmon needs ε₁ near −3.5 and a small ε₂.", "From 4.86 eV to 5.66 eV, ε₁ is negative for one polarisation and positive for another, and that is the widest of several such stretches. But to count as hyperbolic it has to be larger in size than ε₂ in both, and no such range is 0.05 eV wide. Within that stretch it comes nearest at 5.36 eV, where ε is −0.59 + 11i along a, 1.6 + 9.7i along b and −1.5 + 9.5i along c."]}, "run_times": {"this_property": ["r²SCAN single point with independent-particle optics (4 atoms, 864 k-points, 432-point k-mesh for the optics, 54 bands, k·p interpolation between the k-points): 48 s on 4 vCPUs (Intel Xeon)."]}}